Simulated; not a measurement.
{"formula": "Cu2TeSeS2", "space_group": "Cmc2_1", "property": "relaxed structure and formation energy", "method": {"name": "r²SCAN", "program": "dft", "known_error": "On compounds other than oxides and halides in our tests, it missed measured formation enthalpies by 0.06 eV per atom and volumes by 1.6% on average. Its competing phases and elements may have used one too. Put on one zero, their energies agreed within 0.13 meV per atom in nine of ten, but about one magnetic run in fifty ended in another state."}, "notes": ["The values with spin–orbit coupling rest on a further run, with no atom moved. All the others leave it out.", "The hull is built from a list of measured and predicted phases of these elements, in the same method. Most of those were relaxed by a learned potential and then loosely by DFT, which in a few left the potential's cell as it was.", "In our tests the cohesive energies of 22 transition metals missed by 0.4 eV per atom on average, and a compound carries its elements' errors in proportion.", "Our list of phases has no other structure of this formula, so none was compared.", "r²SCAN puts Cu's and Ag's filled d levels too high, so such a compound's gap is typically 0.6 to 1.1 eV too narrow, and can close."], "caution": "Some of these results are doubtful; see the notes after them.", "values": {"formation_energy_eV_per_atom": -0.123, "energy_above_hull_meV_per_atom": 77, "cohesive_energy_eV_per_atom": 3.21, "band_gap_eV": 0.3, "gap_is_direct": false, "least_direct_gap_eV": 0.38, "density_g_per_cm3": 4.98, "volume_Å3_per_atom": 22.1, "magnetic_order": "none", "formation_energy_with_spin_orbit_eV_per_atom": -0.12, "band_gap_with_spin_orbit_eV": 0.25, "least_direct_gap_with_spin_orbit_eV": 0.36, "dimensions_of_bonding": 3, "is_polar": true, "nearest_neighbours_Å": {"Cu–S": 2.29, "Cu–Se": 2.41, "Te–S": 2.48}, "neighbours": {"Cu": "3 S (1 at 2.29, 1 at 2.30 and 1 at 2.31 Å) and 1 Se at 2.41 Å [CuS₃Se tetrahedron, angles 97 to 123°]", "Te": "2 S at 2.48 Å and 1 Se at 2.55 Å [TeS₂Se trigonal pyramid]", "Se": "2 Cu at 2.41 Å and 1 Te at 2.55 Å", "S": "3 Cu (1 at 2.29, 1 at 2.30 and 1 at 2.31 Å) and 1 Te at 2.48 Å"}, "shortest_distances_of_other_pairs_Å": {"Cu–Cu": 3.78}, "lowest_mixture_of_other_formulas": [{"formula": "CuS", "space_group": "R-3m", "share_of_atoms": 0.667, "formation_energy_eV_per_atom": -0.293, "structure_is_from": "our own calculations"}, {"formula": "Te2Se", "space_group": "C2", "share_of_atoms": 0.167, "formation_energy_eV_per_atom": -0.015, "structure_is_from": "our own calculations"}, {"formula": "TeSe2", "space_group": "C2", "share_of_atoms": 0.167, "formation_energy_eV_per_atom": -0.011, "structure_is_from": "the Materials Project"}], "energy_above_that_mixture_meV_per_atom": 77}, "structure": {"cell": {"a": 11.221, "b": 7.651, "c": 6.178}, "sites": [["Cu", "8b", 0.1862, 0.1432, 0], ["Te", "4a", 0, 0.2818, 0.4634], ["Se", "4a", 0, 0.2629, 0.8753], ["S", "8b", 0.1913, 0.1382, 0.3706]], "relaxed_in": "r²SCAN", "before_relaxation": {"source": "a calculated one from the Alexandria database", "space_group": "Cmc2_1", "cell": {"a": 11.335, "b": 7.655, "c": 6.241}, "sites": [["Cu", "8b", 0.1842, 0.1461, 0], ["Te", "4a", 0, 0.2814, 0.4601], ["Se", "4a", 0, 0.2728, 0.8749], ["S", "8b", 0.1913, 0.1368, 0.3686]]}}, "notes_on_the_results": {"notes": ["DFT reaches this structure both by itself and after a learned potential has taken the relaxation's first steps. No distortion of lower symmetry was looked for, except any that an order of spins or orbitals brings, so the crystal may be unstable against one.", "With a gap as narrow as this crystal's, r²SCAN can put the wrong valley lowest, as it does in Ge.", "Through its 1 Se and 3 S, Cu shares corners with 7 Cu (Cu–S/Se–Cu 110 to 125°) and 4 Te. Through its 1 Se and 2 S, Te shares corners with 8 Cu.", "The formation energy is relative to fcc Cu, trigonal Te, trigonal Se and orthorhombic S₈.", "The CuS in the mixture lies 8 meV per atom below a measured form, which is in space group P6_3/mmc (COD 9009723).", "No moments survive from a start with parallel spins.", "The band gap is indirect, from Γ to a point near k = (0, 0.71, 0). The least direct gap lies at Γ. Here k is in the reciprocal axes of the conventional cell.", "Spin–orbit coupling changes the gap by at most a third, and on average narrows the direct gaps by under a third of the least one, so the bands are taken not to be inverted by it."]}, "run_times": {"relaxation_and_ground_state": ["The learned potential PET-MAD, first guess at the structure, which DFT may not use (12 atoms): 16 s on 4 vCPUs (AMD EPYC).", "r²SCAN single point, 8 runs (12 atoms): from 11 s (48 k-points, light settings) to 40 s (192 k-points) on 4 vCPUs (AMD EPYC), summing to 3.4 min.", "r²SCAN relaxation (12 atoms, 72 k-points, 8 steps): 21 s on 16 vCPUs (AMD EPYC).", "r²SCAN relaxation (12 atoms, 36 k-points, 6 steps): 55 s on 4 vCPUs (AMD EPYC).", "r²SCAN single point with band energies (12 atoms, 105 k-points, bands at 101 k-points): 25 s on 16 vCPUs (AMD EPYC).", "r²SCAN single point with band energies, 2 runs (12 atoms, 105 k-points): 26 s (bands at 10 k-points) and 36 s (bands at 45 k-points) on 4 vCPUs (AMD EPYC).", "r²SCAN+SOC single point with band energies, 2 runs (12 atoms, 48 k-points): 27 s (bands at 13 k-points) and 32 s (with a search for the band edges over many further k-points) on 16 vCPUs.", "Together these used 50 vCPU-minutes."]}}